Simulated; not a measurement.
{"formula": "LaZnIn4", "space_group": "P2_1/m", "property": "orbital make-up of the electronic states", "method": {"name": "r²SCAN, with Löwdin's projections of the states", "program": "our DFT code", "known_error": "In our tests on 61 crystals, our DFT code and VASP agreed within 0.05 eV on a centre and 1 point on a share nine times in ten, but another choice of orbitals often changes a share by 10 to 60% of itself, and typically moves a centre by 0.1 eV, or by 0.3 for an early metal's d and 0.7 for a metal's p."}, "notes": ["Our DFT code projects the states on free atoms' orbitals, made orthogonal by Löwdin's method, and our own script averages over energy, so counts and shares are approximate.", "A shell's centre is the mean energy of the middle 80% of its filled states, over all its element's atoms, and its marks are the means around their 10% and 90% points. Its count includes its share of the bonds, so a formally empty shell has one too.", "In our tests against measurement (in arXiv:1505.05245 and arXiv:2007.11150), r²SCAN put the d states of Zn and Cd 1.6 to 3.2 eV too high.", "Energies are from the Fermi level, and states are counted down to −12 eV, or −17 for La 5d, Zn 3d, In 5s and In 5p. A shell may have gaps between its marks, so its centre is a mean and needn't be a level. Weight in a distant band can pull a mark far out, and the centre too.", "Densities of states are of both spins, and are converged to about 5%, except beside narrow peaks and in dips. Those at the Fermi level are averaged over about 0.1 eV, so beside a steep edge they take in its tail.", "The rest of the states lies in shells that aren't named, such as most elements' outer s, or in no orbital, as between the atoms. Most metals' empty p shells aren't projected on, so their neighbours' counts and shares take in part of that weight.", "The d shell of La is wide enough to take in part of the neighbours' states, so its weight in the filled states and at the Fermi level can be too high.", "The f shell of La is empty in the free atom, so its count is mixed in from other states, and its weight in the filled states and at the Fermi level depends much on the projection.", "These states are calculated without spin–orbit coupling, which would split In 5p."], "values": {"filled_shells": {"La 5d": {"electrons_per_atom": 2.3, "centre_eV": -2.32, "lower_mark_eV": -6.2, "upper_mark_eV": -0.4}, "La 4f": {"electrons_per_atom": 0.2, "centre_eV": -1.12, "lower_mark_eV": -3.8, "upper_mark_eV": -0.1}, "Zn 3d": {"electrons_per_atom": 9.9, "centre_eV": -8.07, "lower_mark_eV": -8.2, "upper_mark_eV": -7.9}, "In 5s": {"electrons_per_atom": 1.2, "centre_eV": -5.45, "lower_mark_eV": -8.8, "upper_mark_eV": -1.5}, "In 5p": {"electrons_per_atom": 2.1, "centre_eV": -3.27, "lower_mark_eV": -7.5, "upper_mark_eV": -0.8}}, "states_at_the_fermi_level_per_eV_per_atom": 0.41, "mean_states_per_eV_per_atom_in_ranges_from_the_fermi_level": {"−1.5 to 0 eV": 0.38, "−0.3 to 0 eV": 0.41, "0 to 0.3 eV": 0.46, "0 to 1.5 eV": 0.68}, "shares_at_the_fermi_level_percent": {"In 5p": 45, "La 5d": 25, "In 5s": 15, "La 4f": 7, "the rest": 7}, "states_at_the_fermi_level_per_eV_per_atom_of_its_element": {"La 5d": 0.62, "La 4f": 0.17, "Zn 3d": 0.011, "In 5s": 0.096, "In 5p": 0.28}}, "structure": {"cell": {"a": 4.554, "b": 7.367, "c": 9.189, "beta": 104.09}, "sites": [["La", "2e", 0.3882, 0.25, 0.7762], ["Zn", "2e", 0.7303, 0.25, 0.4607], ["In", "2a", 0, 0, 0], ["In", "2e", 0.5725, 0.25, 0.1464], ["In", "4f", 0.1809, 0.0488, 0.361]], "relaxed_in": "r²SCAN", "starting_structure": "a calculated one from the Alexandria database"}, "ground_state": {"method": "r²SCAN", "program": "our DFT code", "energy_above_hull_meV_per_atom": 52, "magnetic_order": "none"}, "notes_on_the_results": {"notes": ["Within 1.5 eV of the Fermi level the density of states, per eV and atom and averaged over about 0.1 eV, is highest (1.54) at the upper end of that range. Within 1.5 eV of the Fermi level it is lowest (0.32) at −0.50 eV.", "The remaining notes are on the crystal's structure and ground state.", "The crystal's structure is within 0.1 Å of space group Cmcm."]}, "run_times": {"this_property": ["Our DFT code, r²SCAN single point with density of states (12 atoms, 160 k-points, 1,080-point k-mesh for the density of states): 60 s on 16 vCPUs (AMD EPYC)."]}}